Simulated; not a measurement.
{"formula": "CoV2F9", "space_group": "C2", "property": "plasma frequency and Fermi velocity", "method": {"name": "r²SCAN+U (U = 2.3 eV on Co and 1 eV on V)", "program": "The DFT code and BoltzTraP2 26.3.1", "known_error": "In our tests on 28 metals, its plasma frequencies missed the measured ones by 13% in the median and were mostly too high, most of all in the magnets Fe and FeSn, at 1.7 and 2.6 times the measured."}, "notes": ["BoltzTraP2 interpolated the bands from 14927 irreducible k-points. The sums over the Fermi surface are at 300 K, without spin–orbit coupling. The plasma frequency is Drude's, unscreened. All electrons are taken to have one mean free path λ, which isn't calculated. Correlations that make electrons heavier are left out.", "These figures depend on the U, and this method can leave a real Mott insulator metallic.", "These are the figures of the magnetic order that is given, and can change much with that order.", "The remaining notes are on the crystal's structure and ground state.", "r²SCAN+U can choose the wrong magnetic order, or give one to a crystal that really has none.", "With a U, an order of the d orbitals can distort a crystal far more than it really does."], "caution": "Some of these results are doubtful; see the notes after them.", "values": {"plasma_frequency_eV": 0.49, "rms_fermi_velocity_1e5_m_per_s": 1.0, "resistivity_times_mean_free_path_1e-16_ohm_m2": 215, "lowest_plasma_frequency_eV": 0.0, "highest_plasma_frequency_eV": 0.81, "resistivity_times_mean_free_path_along_best_axis_1e-16_ohm_m2": 81.9, "resistivity_times_mean_free_path_along_worst_axis_1e-16_ohm_m2": null, "spin_polarisation_of_current_percent": 100}, "structure": {"cell": {"a": 9.477, "b": 5.459, "c": 6.663, "beta": 90.05}, "sites": [["Co", "2a", 0, 0, 0], ["V", "4c", 0.1674, 0.4992, 0.3323], ["F", "2b", 0, 0.4885, 0.5], ["F", "4c", 0.0861, 0.7514, 0.1812], ["F", "4c", 0.0875, 0.2686, 0.1719], ["F", "4c", 0.1715, 0.0106, 0.8223], ["F", "4c", 0.2456, 0.7337, 0.5082]], "relaxed_in": "r²SCAN+U (U = 2.3 eV on Co and 1 eV on V)", "starting_structure": "a calculated one, made by putting other elements into a structure from the Materials Project or the Crystallography Open Database and relaxing it with the learned potential PET-OMat"}, "ground_state": {"method": "r²SCAN+U", "program": "dft", "energy_above_hull_meV_per_atom": 31, "magnetic_order": "ferromagnetic"}, "notes_on_the_results": {"notes": ["The plasma frequency is 0.81 eV along b, 0.26 at 19° from [101] and 0.00 along [10−1], with a root mean square of 0.49.", "The resistivity times λ is 81.9 × 10⁻¹⁶ Ω m² along b, 567 at 19° from [101] and over 100000 along [10−1], with a harmonic mean of 215. A product of over 999 isn't given as a value, since it is only rough, and the k-mesh's noise can make it far too low.", "The mean plasma frequency is 0.49 eV for the majority spin and 0.00 eV for the minority spin, which add in squares. In these sums the two spins have 0.13 and 0.00 states per eV and atom. With one relaxation time, the current's spin polarisation is 100%, in favour of the majority spin.", "A plasma frequency under 0.2 eV may be mostly the k-mesh's noise.", "The remaining notes are on the crystal's structure and ground state.", "The crystal's relaxation began in space group P-3m1 with 12 atoms in the primitive cell, and didn't keep that symmetry.", "The ground state's Fermi level lies about 0.3 eV below a gap of about 0.7 eV, with 1 hole between them for every 12 atoms.", "The crystal comes out as a metal with its U, which suits insulators: a U favours moments, and an order of charges or orbitals that would open a gap can be missed."]}, "run_times": {"this_property": ["r²SCAN+U single point with band energies, 32 runs (12 atoms, 864 k-points, spin-polarised): from 58 s (bands at 134 k-points) to 2.2 min (bands at 893 k-points) on 16 vCPUs (AMD EPYC), summing to 51 min.", "BoltzTraP2, band interpolation and Boltzmann transport, 4 runs (12 atoms, 2 bands): from 3 s (134 irreducible k-points) to 22 s (2,414 irreducible k-points) on 4 vCPUs, summing to 34 s.", "BoltzTraP2, band interpolation and Boltzmann transport, 2 runs (12 atoms, 2 bands): 1.7 min (6,852 irreducible k-points) and 13 min (14,927 irreducible k-points) on 32 vCPUs (AMD EPYC).", "Together these used 21 vCPU-hours."]}}